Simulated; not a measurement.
{"formula": "Ca3Mg2Al", "space_group": "Cmmm", "property": "plasma frequency and Fermi velocity", "method": {"name": "r²SCAN", "program": "The DFT code and BoltzTraP2 26.3.1", "known_error": "In our tests on 28 metals, its plasma frequencies missed the measured ones by 13% in the median and were mostly too high, most of all in the magnets Fe and FeSn, at 1.7 and 2.6 times the measured."}, "notes": ["BoltzTraP2 interpolated the bands from 5004 irreducible k-points. The sums over the Fermi surface are at 300 K, without spin–orbit coupling. The plasma frequency is Drude's, unscreened. All electrons are taken to have one mean free path λ, which isn't calculated. Correlations that make electrons heavier are left out."], "structure": {"cell": {"a": 5.429, "b": 16.326, "c": 7.883}, "sites": [["Ca", "4k", 0, 0, 0.2586], ["Ca", "8n", 0, 0.3284, 0.2671], ["Mg", "2b", 0.5, 0, 0], ["Mg", "2c", 0.5, 0, 0.5], ["Mg", "4i", 0, 0.1653, 0], ["Al", "4j", 0, 0.1594, 0.5]], "relaxed_in": "r²SCAN", "starting_structure": "a calculated one from the Alexandria database"}, "values": {"plasma_frequency_eV": 3.99, "rms_fermi_velocity_1e5_m_per_s": 5.33, "resistivity_times_mean_free_path_1e-16_ohm_m2": 17.8, "lowest_plasma_frequency_eV": 3.8, "highest_plasma_frequency_eV": 4.13, "resistivity_times_mean_free_path_along_best_axis_1e-16_ohm_m2": 16.7, "resistivity_times_mean_free_path_along_worst_axis_1e-16_ohm_m2": 19.7}, "ground_state": {"method": "r²SCAN", "program": "dft", "energy_above_hull_meV_per_atom": 43, "magnetic_order": "none"}, "notes_on_the_results": {"notes": ["The plasma frequency is 4.13 eV along a, 4.02 along b and 3.80 along c, with a root mean square of 3.99. On their own k-mesh, these sums have 0.62 states per eV and atom at the Fermi level.", "The resistivity times λ is 16.7 × 10⁻¹⁶ Ω m² along a, 17.4 along b and 19.7 along c, with a harmonic mean of 17.8."]}, "run_times": {"this_property": ["r²SCAN single point with band energies, 13 runs (12 atoms, 144 k-points): from 8 s (bands at 45 k-points) to 65 s (bands at 1,785 k-points) on 16 vCPUs, summing to 4.9 min.", "BoltzTraP2, band interpolation and Boltzmann transport, 5 runs (12 atoms, 9 bands): from 3 s (45 irreducible k-points) to 18 s (1,785 irreducible k-points) on 4 vCPUs (Intel Xeon), summing to 36 s.", "BoltzTraP2, band interpolation and Boltzmann transport (12 atoms, 9 bands, 5,004 irreducible k-points): 1.9 min on 32 vCPUs (AMD EPYC).", "Together these used 2.3 vCPU-hours."]}}